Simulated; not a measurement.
{"formula": "ScCo4In", "space_group": "F-43m", "property": "optical response and colour of a metal", "method": {"name": "r²SCAN", "program": "dft", "known_error": "In our tests on 21 metals, its reflectance near 633 nm missed the measured one by 4 percentage points in the median, but by 19 to 28 in copper, TiN and AuAl₂, and in an earlier test by 38 in VN."}, "notes": ["The spectrum is that of independent particles, without local fields or spin–orbit coupling. The free electrons' damping isn't calculated, but taken as 0.1 eV. The transitions between bands are smeared by 0.1 eV, and their lifetimes, which would smooth peaks and dips, are left out.", "A reflectance is a flat surface's at normal incidence, and the colour is that of its mirror reflection in daylight. They and ε are means over polarisations. The film is free-standing and has that mean ε, and the sunlight is AM1.5G. The sphere is far smaller than the wavelength, and a value for a range is a mean over photon energy.", "These are the figures of the magnetic order that is given, and can change much with that order. The plasma energy and colour can be far off if the moments are false.", "The lowest plasmon is taken as the first energy at which ε₁ rises through zero with an ε₂ under 2, or under 5 if that zero is sharp. The strongest peak of energy loss can lie far higher. Over 8 eV ε₁ often grazes zero, so the plasmon can be many eV wide, and another zero could have counted. Its energy hasn't been tested against measurement.", "The remaining notes are on the crystal's structure and ground state.", "r²SCAN puts the magnetic metals Cr, Fe and Co too low in energy beside many of their compounds, so one that has been made can seem unstable, most of all where that element is among its competing phases.", "r²SCAN can give a metal moments that are too large, or that the real one lacks, and can choose the wrong order."], "structure": {"cell": {"a": 6.929}, "sites": [["Sc", "4a", 0, 0, 0], ["Co", "16e", 0.6258, 0.6258, 0.6258], ["In", "4c", 0.25, 0.25, 0.25]], "relaxed_in": "r²SCAN", "starting_structure": "a calculated one from the Alexandria database"}, "values": {"unscreened_plasma_energy_of_free_electrons_eV": 3.89, "lowest_plasmon_eV": 14.29, "interband_onset_eV": null, "reflectance_percent": {"450 nm": 54, "550 nm": 55, "633 nm": 60, "650 nm": 60}, "permittivity_at_633_nm": {"ε1": -4.7, "ε2": 24}, "interband_ε2": {"0.5 eV": 103, "0.75 eV": 61, "1 eV": 35, "1.25 eV": 23, "1.5 eV": 20, "2 eV": 23, "3 eV": 13, "5 eV": 7.6}, "plasmonic_quality_−ε1/ε2_at_633_nm": 0.19, "colour_CIELAB": {"L*": 80, "a*": 4, "b*": 2, "C*": 4}, "sunlight_absorbed_by_an_opaque_piece_percent": 39, "daylight_through_a_10_nm_film_percent": 23, "absorption_of_a_small_sphere_in_water_um2_per_um3": {"400 to 700 nm": 15, "700 to 1350 nm": 5.4}, "mean_interband_ε2_from_800_to_2500_nm": 44}, "ground_state": {"method": "r²SCAN", "program": "dft", "energy_above_hull_meV_per_atom": 7, "magnetic_order": "ferromagnetic"}, "notes_on_the_results": {"notes": ["The mean ε₁ first rises through zero at 1.46 eV, but with an ε₂ of 20 that is too damped to count as a plasmon. The lowest zero that is sharp, or has little loss, is the plasmon at 14.29 eV.", "Up to 8 eV, the mean ε₂ of the transitions between bands has a local peak of 27 at 1.8 eV. It is already over 1 at 0.3 eV, the lowest energy that is looked at, so no onset is given. A clear window, in which it stays under 1 just above the plasmon, is looked for only where the plasmon lies under 5 eV.", "Between 0.5 and 5 eV, a small sphere of it in water absorbs with its most prominent peak at 1.41 eV, where its cross-section for each volume is 7.8 μm² per μm³ and ε is −2.6 + 19i. By 5 eV that cross-section has risen further, to 70. The sphere's plasmon needs ε₁ near −3.5 and a small ε₂."]}, "run_times": {"this_property": ["r²SCAN single point with independent-particle optics (6 atoms, 1,024 k-points, 102 bands, k·p interpolation between the k-points, spin-polarised): 1.8 min on 4 vCPUs (Intel Xeon)."]}}